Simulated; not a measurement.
{"property": "binding of a point defect to a dislocation", "host": "GaP", "host_structure": "zinc-blende", "dislocation": "perfect screw dislocation", "burgers_vector": "1/2⟨110⟩, 3.86 Å long", "line": "⟨110⟩", "form": "glide set, reconstructed with a double period, which in r²SCAN lies 0.04 eV/Å above the lowest form found", "defect": "In in place of Ga", "series": ["Substitutes for Ga, and its vacancy, at the perfect screw dislocation (glide set) in GaP, by defect", "In in place of Ga at the dislocations of GaP, by dislocation"], "definition": "The defect's energy in the perfect crystal less that at its best place found at the core, each over the same cell without it, so that a positive value means attraction. The defect is defined by the atoms added and removed, and may take any shape. The main value has the Fermi level at the middle of each method's own gap, and on each side the charge that HSE06 makes stable there, among those found. The cores' own bands keep their filling.", "cell": "A periodic cell of 576 atoms, 15.4 Å long along the line, has two straight dislocations of opposite sign. Each lies 19 Å from the nearest other, and the cell was strained to cancel its mean stress, except along the line. They were begun undissociated, and the cell is too small for widely split partials. One dislocation takes the defect.", "method": "Plane-wave PAW DFT in our DFT code, at 0 K, with no vibrations or spin–orbit coupling. Every run has a cutoff of 330 eV (the middle of its fade, and below the program's default for many elements) and Gaussian smearing of 0.01 eV. r²SCAN relaxed the structures, at its own lattice. The values in HSE06 and a dielectric-dependent r²SCAN hybrid (10.7% exact exchange, which is 1/ε∞ in r²SCAN) are single points on those. Each supercell's energy follows our DFT code's search for lower electronic states, magnetic ones included. The reference is a perfect supercell of 576 atoms with the same length along the line. Forces are under 0.02 eV/Å, at the k-point (¼, ¼, ¼). Charged cells have Kumagai and Oba's correction, with r²SCAN's static permittivity (a mean of 11.4), and the two cells are aligned by the potential at the atoms farthest from the cores. A charge counts only where our own test finds its carriers bound to the defect, and not spread through the cell or along a core. A carrier that only a hybrid's own relaxation would trap is missed.", "search": "At the core the learned potential PET-MAD made 63 relaxations, from unlike sites and from random leaps. At each charge of the main search another learned potential relaxed 43 starts. DFT relaxed 32 structures: the lowest of those and some sites picked for their strain or bonding, and at other charges its own lowest and some with a bond opened. The perfect crystal was searched likewise, with 3 in DFT.", "known_errors": "This kind of calculation missed its small check against measurements. In Si, r²SCAN binds neutral O 44% and neutral B 90% more strongly than measured, and neutral Au 53% more weakly, though measurements average over sites. A weaker check of sites, mostly against images of nitride alloys, passed with 9 of 10: in eight cases in GaN, AlN and diamond (four from one experiment) r²SCAN puts the solute on the observed side of the core, as its size alone would, and in GaN it picks the dislocation that gathers more Al, but not the one that gathers more Mg. Binding energies in other hosts, and the charge levels, are unchecked. In 15 repeats, a cell with 1.8 times the atoms changed r²SCAN's binding by 0.025 eV (3%) on average, and by up to 0.08 eV (20%) for a charged dopant in GaAs. In 5, a longer line changed it by 0.016 eV (1%) on average. In 29 random cases, two searches from different seeds, one twice as wide and neither with exchanges of atoms, gave main values within 0.05 eV in 25. For a vacancy and an interstitial in SiC they differed by 0.6 and 0.7 eV (19 and 66%). In 6 cases the energy at some charge differed by over 0.1 eV, so the other charges and the levels are less sure. On 67 bindings in 14 semiconductors, r²SCAN in VASP differed by 0.024 eV (2%) on average, and at most by 0.18 eV (43%), for Cu in InP. That leaves out five in which VASP ended in another spin state, and those in which it gave no value. In 58 tests of r²SCAN, PBEsol and RPBE on small cells, these settings gave forces within 0.5% of those at 600 eV with the default cores.", "charge": {"at_the_core": 0, "in_the_perfect_crystal": 0}, "binding_energy_eV": {"r²SCAN": 0.33, "HSE06": 0.31, "dielectric-dependent r²SCAN hybrid": 0.33}, "agreement": "All find attraction. They span 0.02 eV, or 6% of their mean size.", "by_charge": {"+2": {"r²SCAN at the core": "4 P at 2.53–2.66 Å, 0.0 μB", "r²SCAN in the perfect crystal": "leaves holes in a band"}, "+1": {"r²SCAN at the core": "4 P at 2.52–2.61 Å, 1.0 μB, and metastable, as freeing carriers to a band gains 0.14 eV", "r²SCAN in the perfect crystal": "not calculated"}, "0": {"r²SCAN at the core": "4 P at 2.52–2.59 Å, 0.0 μB", "r²SCAN in the perfect crystal": "4 P at 2.50 Å, 0.0 μB", "binding_eV": {"r²SCAN": 0.33, "HSE06": 0.31}}, "−1": {"r²SCAN at the core": "4 P at 2.52–2.59 Å, 1.0 μB, but not stable while the clean core is neutral, so the core itself may hold these carriers", "r²SCAN in the perfect crystal": "not calculated"}, "−2": {"r²SCAN at the core": "4 P at 2.52–2.60 Å, 0.0 μB, but not stable while the clean core is neutral, so the core itself may hold these carriers", "r²SCAN in the perfect crystal": "leaves electrons in a band"}}, "charge_levels": {"about": "Transitions between the charges that count, in eV above the perfect crystal's valence edge, so with no shallow, hydrogen-like ones. HSE06 has only the charges that r²SCAN makes stable in or near its gap, at the core or in the crystal. The core's are given only within the window in which the clean core stays neutral, as judged by the clean array's bands and by opening a bond to trap two carriers. Here it's narrowed by a deeper trap, which separate runs found by relaxing a guest's charged form without the guest.", "r²SCAN": {"crystal's_gap": 1.85, "in_the_perfect_crystal": "none found", "window": [0.16, 1.29], "at_the_core": "none found", "binding_eV_with_the_Fermi_level_at_the_window's_ends": [0.33, 0.34]}, "HSE06": {"crystal's_gap": 2.23, "in_the_perfect_crystal": "none found", "window": [0.4, 1.68], "at_the_core": {"+2/0": 0.44}, "binding_eV_with_the_Fermi_level_at_the_window's_ends": [0.39, 0.33]}}, "by_place": {"about": "r²SCAN's binding at each unlike place that it relaxed, with the charge 0 there and in the perfect crystal.", "columns": ["x from the core's middle (Å)", "y", "the clean site's volume (% over the crystal's)", "nearest atoms", "binding (eV)"], "rows": [[2.5, 0.5, 6.1, "4 P at 2.52–2.59 Å", 0.33], [0.4, -2.6, 6.3, "4 P at 2.53–2.59 Å", 0.32], [-1.0, 0.7, 8.3, "3 P + 1 Ga at 2.51–2.69 Å", 0.22], [-1.0, 0.7, 8.1, "3 P + 1 Ga at 2.50–2.69 Å", 0.21], [-3.0, -2.5, 2.4, "4 P at 2.48–2.60 Å", 0.2], [9.4, -8.9, 0.2, "4 P at 2.50–2.51 Å", 0.01, "between the dislocations"], [-4.3, 0.6, -3.0, "4 P at 2.48–2.54 Å", -0.02]]}, "structures_in_r²SCAN": {"about": "Of the main states. Atoms are given in Å from the guest, with z along the line, and at the core y normal to {111}. The crystal's nearest neighbours are 2.36 Å apart. A Löwdin charge depends on its basis, and suits only a comparison of the two places.", "clean_core": {"period_ang": 7.71, "in_7.71_ang_of_line": {"rings_of_3_4_5_or_7_atoms": {"5": 4, "7": 8}, "atoms_without_their_four_usual_neighbours": {"Ga bonded to 1 Ga and 3 P": 2, "P bonded to 3 Ga and 1 P": 2}}, "shortest_and_longest_bonds_ang": {"Ga–P": [2.3, 2.52], "P–P": [2.3, 2.3], "Ga–Ga": [2.62, 2.62]}, "least_and_greatest_bond_angle_deg": [91, 127]}, "at_the_core": {"ang_from_the_core's_middle": 2.6, "clean_site's_Voronoi_volume_percent_over_the_crystal's": 6.1, "clean_site's_neighbours": {"P": 4}, "electron's_potential_energy_at_the_clean_site_over_the_far_atoms'_eV": -0.2, "nearest_atoms": "4 P at 2.52–2.59 Å", "ang_off_its_site": 0.04, "host_atoms_that_moved_over_0.3_bonds": 0, "Lowdin_charge_e": 0.34, "moment_added_to_the_cell_muB": 0.0, "atoms": ["In 0.00 0.00 0.00", "P 1.14 -0.82 2.10", "P 1.37 -0.88 -1.95", "P -0.10 2.44 0.79", "P -2.14 -0.94 -1.11", "Ga -1.28 3.20 -1.02", "Ga -3.63 0.20 0.36", "Ga 0.12 0.01 -3.68", "Ga 1.22 -3.15 1.70", "P -0.08 2.34 -3.08", "Ga 2.15 3.17 0.59", "Ga 3.49 0.03 -1.78", "Ga -2.13 -3.25 -0.70", "Ga 3.35 0.03 2.11", "P -2.02 -0.90 -3.38", "Ga 1.28 -3.21 -2.21", "Ga 0.14 0.03 4.10", "P -1.03 -3.83 1.39"]}, "in_the_perfect_crystal": {"nearest_atoms": "4 P at 2.50 Å", "ang_off_its_site": 0.0, "host_atoms_that_moved_over_0.3_bonds": 0, "Lowdin_charge_e": 0.32, "moment_added_to_the_cell_muB": 0.0, "relaxation_volume_from_the_cell's_pressure_ang3": 10.0, "atoms": ["In 0.00 0.00 0.00", "P 1.18 -0.84 -2.04", "P 1.18 -0.84 2.04", "P 0.00 2.50 0.00", "P -2.36 -0.84 0.00", "Ga 0.00 0.00 -3.89", "Ga 0.00 0.00 3.89", "Ga 2.25 3.18 0.00", "Ga -1.12 3.18 1.95", "Ga -3.38 0.00 1.95", "Ga -3.38 0.00 -1.95", "Ga -2.25 -3.18 0.00", "Ga -1.12 3.18 -1.95", "Ga 3.37 0.00 -1.95", "Ga 3.37 0.00 1.95", "Ga 1.13 -3.18 -1.95", "Ga 1.13 -3.18 1.95"]}}, "run_times": ["r²SCAN relaxation of the host alone in the dipole's cell, with a search for lower electronic states, in our DFT code (576 atoms): 46 s on one H200.", "a search of a defect's sites and shapes, with the learned potential PET-MAD, 2 runs (576 atoms): 252 to 286 s each on 16 vCPUs (AMD EPYC, Intel Xeon).", "r²SCAN relaxation of the defect in the dipole's cell, with a search for lower electronic states, in our DFT code, 32 runs (576 atoms): 41 to 116 s each on one H100.", "relaxations with a learned potential, and not DFT, 8 runs (576 atoms): 4 to 9 s each on one shared H100.", "r²SCAN relaxation of the host after the guest has left, in the dipole's cell, with a search for lower electronic states, in our DFT code (576 atoms): 55 s on one H100.", "HSE06 single point of the defect in the dipole's cell, with a search for lower electronic states, in our DFT code, 5 runs (576 atoms): 87 to 108 s each on one H100.", "HSE06 single point of the host alone in the dipole's cell, with a search for lower electronic states, in our DFT code (576 atoms): 79 s on one H200.", "r²SCAN relaxation of carriers that the clean core traps, in the dipole's cell, with a search for lower electronic states, in our DFT code, 4 runs (576 atoms): 43 to 82 s each on one H200.", "HSE06 single point of carriers that the clean core traps, in the dipole's cell, with a search for lower electronic states, in our DFT code (576 atoms): 101 s on one H100.", "HSE06 single point of carriers that the clean core traps, in the dipole's cell, with a search for lower electronic states, in our DFT code, 2 runs (576 atoms): 78 to 92 s each on one H200.", "dielectric-dependent r²SCAN hybrid single point of the defect in the dipole's cell, with a search for lower electronic states, in our DFT code (576 atoms): 122 s on one H100.", "dielectric-dependent r²SCAN hybrid single point of the host alone in the dipole's cell, with a search for lower electronic states, in our DFT code (576 atoms): 114 s on one H200.", "r²SCAN relaxation of the host alone in the perfect supercell, with a search for lower electronic states, in our DFT code (576 atoms): 35 s on one H200.", "r²SCAN relaxation of the defect in the perfect supercell, with a search for lower electronic states, in our DFT code, 3 runs (576 atoms): 41 to 51 s each on one H100.", "HSE06 single point of the defect in the perfect supercell, with a search for lower electronic states, in our DFT code (576 atoms): 90 s on one H100.", "HSE06 single point of the host alone in the perfect supercell, with a search for lower electronic states, in our DFT code (576 atoms): 79 s on one H200.", "dielectric-dependent r²SCAN hybrid single point of the defect in the perfect supercell, with a search for lower electronic states, in our DFT code (576 atoms): 122 s on one H100.", "dielectric-dependent r²SCAN hybrid single point of the host alone in the perfect supercell, with a search for lower electronic states, in our DFT code (576 atoms): 112 s on one H200."]}